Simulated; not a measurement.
{"formula": "Y4CoAl", "space_group": "F-43m", "property": "relaxed structure and formation energy", "method": {"name": "r²SCAN", "program": "dft", "known_error": "On magnetic metals in our tests, it missed measured formation enthalpies by 0.08 eV per atom and volumes by 2% on average. Its competing phases and elements may have used any of our builds. Put on one zero, their energies agreed within 0.13 meV per atom in nine of ten, but about one magnetic run in fifty ended in another state."}, "notes": ["A learned potential took the relaxation's first steps, and DFT finished it. No distortion of lower symmetry was looked for, except any that an order of spins or orbitals brings, so the crystal may be unstable against one.", "The hull is built from a list of measured and predicted phases of these elements, in the same method. Most of those were relaxed by a learned potential and then loosely by DFT, which in a few left the potential's cell as it was.", "In our tests the cohesive energies of 22 transition metals missed by 0.4 eV per atom on average, and a compound carries its elements' errors in proportion.", "The states at the Fermi level are averaged over about 0.1 eV.", "A label such as Y1 counts that element's sites, in the structure's order.", "The formation energy is relative to hcp Y (ferromagnetic in r²SCAN, unlike the real metal; the moments lower that metal by about 40 meV per Y atom), ferromagnetic fcc Co (lower in r²SCAN than its usual form) and fcc Al.", "Our list of phases has no other structure of this formula, so none was compared.", "r²SCAN puts the magnetic metals Cr, Fe and Co too low in energy beside many of their compounds, so one that has been made can seem unstable, most of all where that element is among its competing phases. In our tests, the formation energies of CoSb, Co₂P, Zr₂Co, HfCo₂, FeGe, FeSi and Cr₃Si lay about 0.1 to 0.2 eV per atom above measured ones, but those of Pt's alloys with Cr or Fe (CrPt₃, FePt, FePt₃ and Fe₃Pt) lay about as far below.", "r²SCAN can give a metal moments that are too large, or that the real one lacks, and can choose the wrong order."], "caution": "Some of these results are doubtful; see the notes after them.", "values": {"formation_energy_eV_per_atom": -0.207, "energy_above_hull_meV_per_atom": 16, "cohesive_energy_eV_per_atom": 4.34, "band_gap_eV": 0.0, "states_at_fermi_level_per_eV_per_atom": 0.58, "unenhanced_sommerfeld_coefficient_mJ_per_K2_per_mol_of_atoms": 1.36, "density_g_per_cm3": 4.91, "volume_Å3_per_atom": 24.9, "magnetic_order": "ferrimagnetic", "kind_of_order_is_decided_in_this_method": false, "net_moment_μB_per_formula_unit": 0.01, "dimensions_of_bonding": 3, "is_polar": false, "nearest_neighbours_Å": {"Y–Co": 2.75, "Al–Al": 2.91, "Y–Al": 3.28}, "neighbours": {"Y1": "3 Co at 2.80 Å, 3 Al at 3.34 Å and 6 Y (3 at 3.40 and 3 at 3.54 Å)", "Y2": "2 Al at 3.28 Å, 10 Y (2 at 3.40, 4 at 3.53 and 4 at 3.58 Å) and 2 Co at 3.40 Å", "Y3": "2 Co at 2.75 Å (151° apart), 2 Al at 3.42 Å and 10 Y (4 at 3.53, 2 at 3.54 and 4 at 3.62 Å)", "Co": "9 Y (3 at 2.75, 3 at 2.80 and 3 at 3.40 Å)", "Al": "3 Al at 2.91 Å and 9 Y (3 at 3.28, 3 at 3.34 and 3 at 3.42 Å) [icosahedron]"}, "lowest_mixture_of_other_formulas": [{"formula": "Y8CoAl3", "space_group": "P6_3mc", "share_of_atoms": 0.571, "formation_energy_eV_per_atom": -0.295, "structure_is_by_analogy": true}, {"formula": "Y12Co5Al", "space_group": "Immm", "share_of_atoms": 0.429, "formation_energy_eV_per_atom": -0.127, "structure_is_from": "Alexandria"}], "energy_above_that_mixture_meV_per_atom": 16}, "structure": {"cell": {"a": 13.371}, "sites": [["Y", "16e", 0.0999, 0.0999, 0.0999], ["Y", "24f", 0.3109, 0, 0], ["Y", "24g", 0.5585, 0.25, 0.25], ["Co", "16e", 0.8907, 0.8907, 0.8907], ["Al", "16e", 0.327, 0.327, 0.327]], "relaxed_in": "r²SCAN", "before_relaxation": {"source": "a calculated one from the Open Quantum Materials Database", "space_group": "F-43m", "cell": {"a": 13.343}, "sites": [["Y", "16e", 0.0997, 0.0997, 0.0997], ["Y", "24f", 0.3116, 0, 0], ["Y", "24g", 0.5582, 0.25, 0.25], ["Co", "16e", 0.891, 0.891, 0.891], ["Al", "16e", 0.3272, 0.3272, 0.3272]]}}, "notes_on_the_results": {"notes": ["The relaxed crystal is itself among the listed phases, one from OQMD.", "The magnetic order is undecided, since the lowest states are too close to rank with confidence."]}, "run_times": {"relaxation_and_ground_state": ["The learned potential PET-OMat, first guess at the structure, which DFT may not use (24 atoms): 9 s on 4 vCPUs (AMD EPYC).", "r²SCAN single point, 2 runs (24 atoms): 21 s (16 k-points, spin-polarised) and 22 s (5×5×5 k-mesh, light settings) on 4 vCPUs (AMD EPYC).", "r²SCAN single point, 10 runs (spin-polarised): from 19 s (24 atoms, 5×5×5 k-mesh, light settings) to 3.6 min (48 atoms, 108 k-points) on 16 vCPUs (AMD EPYC), summing to 15 min.", "r²SCAN relaxation, 2 runs (spin-polarised): 46 s (24 atoms, 4×4×4 k-mesh, 5 steps) and 2.5 min (48 atoms, 36 k-points, 4 steps) on 16 vCPUs (AMD EPYC).", "r²SCAN single point with band energies (24 atoms, 6×6×6 k-mesh, bands at 32 k-points, spin-polarised): 87 s on 16 vCPUs (AMD EPYC).", "Together these used 5.4 vCPU-hours."]}}